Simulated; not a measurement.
{"formula": "K3Ce2AcS6", "space_group": "C2/m", "property": "magnetic ground state among collinear orders", "method": {"name": "r²SCAN+rVV10", "program": "dft", "known_error": "On compounds of Ce, Yb and the actinides in our tests, it told rightly whether a magnet has a net moment or is an antiferromagnet in 29 of 41, and gave moments to 30 of 43 that have no magnetic order."}, "notes": ["The moments are spins alone, and a site's is that within a sphere whose radius is about 0.4 of its atom's shortest bond.", "The values with spin–orbit coupling rest on a further run, with no atom moved and the spins started along c. All the others leave it out. A small change in Ce's spin doesn't show that the coupling matters little.", "r²SCAN leaves the 4f electron of trivalent Ce at the Fermi level, which can make an insulator a metal. A partly filled 4f shell has several states in r²SCAN, and a calculation can end in one that is up to 0.1 eV per atom above the lowest.", "The moment on Ce is the spin alone, without the orbital moment, which opposes the spin and is usually larger."], "caution": "Some of these results are doubtful; see the notes after them.", "values": {"magnetic_order": "antiferromagnetic", "kind_of_order_is_decided_in_this_method": false, "net_moment_μB_per_formula_unit": 0.0, "site_moments_μB": {"Ce": [1.0, -1.0]}, "with_spin_orbit": {"sizes_of_spin_moments_μB": {"Ce": 0.99}}, "without_it_on_the_same_k_points": {"sizes_of_spin_moments_μB": {"Ce": 1.0}}, "list_of_orders": [{"order": "spins opposed in all of the Ce–Ce pairs at 4.28 Å and none at 7.68 Å", "energy_meV_per_magnetic_atom": -0.2}, {"order": "the ground state's order (spins opposed in all of the Ce–Ce pairs at 4.28 Å and all at 7.68 Å)", "energy_meV_per_magnetic_atom": -0.2}, {"order": "parallel spins", "energy_meV_per_magnetic_atom": 0}, {"order": "spins opposed in 2/3 of the Ce–Ce pairs at 4.28 Å and none at 7.68 Å", "energy_meV_per_magnetic_atom": 0.0}]}, "structure": {"cell": {"a": 7.419, "b": 12.852, "c": 7.678, "beta": 108.81}, "sites": [["K", "2a", 0, 0, 0], ["K", "4g", 0, 0.3337, 0], ["Ce", "4h", 0, 0.1667, 0.5], ["Ac", "2d", 0, 0.5, 0.5], ["S", "4i", 0.2276, 0, 0.7132], ["S", "8j", 0.2427, 0.3282, 0.7125]], "relaxed_in": "r²SCAN+rVV10", "starting_structure": "a calculated one from the Alexandria database"}, "ground_state": {"method": "r²SCAN+rVV10", "program": "dft", "energy_above_hull_meV_per_atom": 4}, "notes_on_the_results": {"notes": ["By their coarse meshes of k-points, the list's energies can be several meV off.", "The lowest orders that were compared lie within 1 meV per magnetic atom of each other, so in this method the crystal would order only below about 10 K, if at all, unless other pairs of spins couple more strongly.", "The magnetic order is undecided, since the lowest states are too close to rank with confidence. One of them has a net moment of 2.0 μB per formula unit, and the values are for another. Spins are opposed in all of the Ce–Ce pairs at 4.28 Å. The spins form alternating (010) layers, 2.1 to 4.3 Å apart.", "This is the lowest state found from 11 collinear starts. The list's distances and energies, per Ce, are from rougher runs with fewer k-points, on the structure relaxed from parallel spins. With the full k-points, and relaxed only where that promised a gain, this state lies 0.2 meV per Ce below parallel spins. Relaxing this order promised next to no gain, so its structure is the one to which the parallel start relaxed. The gap depends on the order: in r²SCAN+rVV10 and on the same k-points, another state, with a net moment of 2.0 μB per formula unit, has a gap that is 0.11 eV narrower. The list leaves out further states, from 0.0 up.", "Beside the open 4f shell of trivalent Ce, the gap in r²SCAN+rVV10 usually opens at the 4f levels, and one of this size was typically a third of HSE06's in our tests."]}}